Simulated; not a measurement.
{"material": "5 layers of H-MoTe₂, stacked as AbA BcB CaC AbA BcB", "series": ["5 layers of H-MoTe₂: the stacking changes", "H-MoTe₂ in rhombohedral (ABC) stacking: the number of layers changes"], "method": "Plane-wave PAW DFT in VASP, with static nuclei and a dipole correction, for a free-standing stack. It's relaxed in r²SCAN+rVV10 at 380 eV and 12×12 k-points, and again in each of rev-vdW-DF2, optB86b-vdW and LDA, on that method's own lattice. The lattice is the lone layer's. HSE06-D3(BJ) gives single points on the r²SCAN+rVV10 structures, at 350 eV and 6×6 k-points. Levels are generalised Kohn–Sham ones, on the mesh and the lines of symmetry, or for HSE06 on its mesh and at the main method's edges and valleys. Spin–orbit coupling is left out unless it's named, and starts with spin were tried in r²SCAN+rVV10. Each layer's type of structure is assumed, and it may never have been made in that form. The stacking is chosen, and keeps its threefold symmetry. It needn't be the lowest. The FFT grids are set by hand, so that compared runs share them, and VASP warns wherever one is under its accurate size.", "definitions": "A stacking's letters are its planes' sites from the bottom, with capitals for the anions and a space between layers. Two layers are parallel if the sites run the same way from the first plane of each to its second. The binding energy is against the layers alone on the same lattice, per area of one interface, and a spacing is between the facing planes of atoms. The potential's step is the electrostatic potential in the vacuum above less that below, and so is positive where the dipole points up. An electron's vacuum level is that much higher below than above. The polarisation is the dipole per area, which is ε₀ times the step. The moved electrons are those that cross the middle of a gap as the layers are put together.", "known_errors": ["Against measurements, r²SCAN+rVV10's mean absolute error, as a share of their mean, is 16% for the steps of BN's and four dichalcogenides' parallel stacks of 2 to 6 layers (chiefly Wang et al., arXiv:2108.07659, and Cao et al., arXiv:2407.20303; 14 values, mostly too low; 18% in changes between like cases, with 13 of 16 the right way; mark met); 0.3% for hexagonal layers' lattice constants, against their bulk crystals' (11 values, mostly too high; 2.2% in changes between like cases, with 53 of 53 the right way; mark met); 1.6% for the distances between layers' middles, against their bulk crystals' (13 values, mostly too high; 3.4% in changes between like cases, with 67 of 67 the right way; mark met). The marks are our own, and were set beforehand.", "r²SCAN+rVV10's steps are 10% off measured ones in bilayers and 20% in thicker stacks, for BN and dichalcogenides. It puts MoS₂'s above those of WS₂, MoSe₂ and WSe₂, where the one study of all four puts it lowest.", "The LDA has no long-range dispersion. Its binding energies in an early sample of bilayers differ from r²SCAN+rVV10's by 34% (144 cases, mostly below, and 50% at worst).", "Band edges and gaps weren't checked against measurements. These methods' gaps, HSE06's included, are usually under a free layer's quasiparticle gap."], "layers": [{"layer": "H-MoTe₂", "structure": "trigonal prismatic (H)", "r²SCAN+rVV10": {"own_lattice_constant_A": 3.536, "strain_percent": 0.0, "size_of_its_own_step_V": 0.0}}], "each_layer_against_the_one_below": ["parallel", "parallel", "parallel", "parallel"], "lattice_constant_A": {"r²SCAN+rVV10": 3.536, "LDA": 3.465}, "spacings_from_the_bottom_A": {"r²SCAN+rVV10": [3.566, 3.558, 3.558, 3.565], "LDA": [3.33, 3.339, 3.339, 3.331]}, "potential's_step_mV": {"r²SCAN+rVV10": -212.7, "LDA": -278.4, "HSE06-D3(BJ)": -212.7}, "methods_agree_on_its_sign": "yes", "polarisation_pC_per_m": {"r²SCAN+rVV10": -1.883, "LDA": -2.465, "HSE06-D3(BJ)": -1.883}, "rise_of_the_mean_potential_at_the_atoms_from_each_layer_to_the_next_mV": {"r²SCAN+rVV10": [-45.1, -53.4, -53.8, -57.8], "LDA": [-54.8, -69.5, -69.3, -79.9], "HSE06": [-43.7, -53.5, -53.7, -59.7]}, "electrons_moved_up_across_each_gap_1e12_per_cm2": {"r²SCAN+rVV10": [1.45, 1.58, 1.58, 1.65]}, "gap_eV": {"r²SCAN+rVV10": 0.947, "LDA": 0.682, "HSE06": 1.278}, "valence_and_conduction_edges_against_the_vacuum_above_eV": {"r²SCAN+rVV10": [-5.061, -4.114], "LDA": [-5.074, -4.393], "HSE06": [-5.208, -3.93]}, "their_places": {"r²SCAN+rVV10": ["Γ, with 0%, 3%, 21%, 52% and 23% on the layers from the bottom", "0.60 of the way from Γ to K, with 30%, 41%, 22%, 7% and 1% on the layers from the bottom"], "HSE06": ["K, with 0%, 0%, 0%, 1% and 99% on the layers from the bottom", "0.60 of the way from Γ to K, with 28%, 40%, 23%, 7% and 1% on the layers from the bottom"]}, "r²SCAN+rVV10_structure": {"cell_A": [[3.0624, -1.7681, 0.0], [3.0624, 1.7681, 0.0], [0.0, 0.0, 45.0]], "fractional_positions": {"Te": "0.0000 0.0000 0.1419; 0.0000 0.0000 0.2218; 0.3333 0.3333 0.3010; 0.3333 0.3333 0.3810; 0.6667 0.6667 0.4600; 0.6667 0.6667 0.5400; 0.0000 0.0000 0.6191; 0.0000 0.0000 0.6990; 0.3333 0.3333 0.7782; 0.3333 0.3333 0.8581", "Mo": "0.3333 0.3333 0.1818; 0.6667 0.6667 0.3410; 0.0000 0.0000 0.5000; 0.3333 0.3333 0.6590; 0.6667 0.6667 0.8182"}}, "run_times": ["r²SCAN+rVV10 relaxation in VASP, 3 runs (3 atoms): 48 to 163 s each on 8 vCPUs (AMD EPYC, Intel Xeon).", "r²SCAN+rVV10 relaxation in VASP (15 atoms): 1,115 s on 16 vCPUs (AMD EPYC).", "r²SCAN+rVV10 single point and bands in VASP (15 atoms): 377 s on 32 vCPUs (AMD EPYC).", "rev-vdW-DF2 relaxation in VASP, 2 runs (3 atoms): 57 to 74 s each on 8 vCPUs (AMD EPYC).", "rev-vdW-DF2 relaxation in VASP (15 atoms): 595 s on 16 vCPUs (AMD EPYC).", "rev-vdW-DF2 single point and bands in VASP (15 atoms): 254 s on 16 vCPUs (Intel Xeon).", "rev-vdW-DF2 single point and bands with spin–orbit coupling in VASP (15 atoms): 1,035 s on 32 vCPUs (AMD EPYC).", "optB86b-vdW relaxation in VASP, 2 runs (3 atoms): 52 to 81 s each on 8 vCPUs (AMD EPYC).", "optB86b-vdW relaxation in VASP (15 atoms): 489 s on 16 vCPUs (AMD EPYC).", "optB86b-vdW single point and bands in VASP (15 atoms): 342 s on 16 vCPUs (AMD EPYC).", "LDA relaxation in VASP, 2 runs (3 atoms): 38 to 40 s each on 8 vCPUs (AMD EPYC).", "LDA relaxation in VASP (15 atoms): 564 s on 16 vCPUs (AMD EPYC).", "LDA single point and bands in VASP (15 atoms): 237 s on 16 vCPUs (Intel Xeon).", "r²SCAN+rVV10 single points with spin in VASP (15 atoms): 1,051 s on 16 vCPUs (Intel Xeon).", "r²SCAN+rVV10 single points of the layers, together and alone, in VASP (15 atoms): 532 s on 16 vCPUs (AMD EPYC).", "HSE06-D3(BJ) single point in VASP (15 atoms): 2,116 s on 32 vCPUs (AMD EPYC)."]}